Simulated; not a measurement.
{"formula": "YMg3Zn8", "space_group": "R3m", "property": "orbital make-up of the electronic states", "method": {"name": "r²SCAN, with Löwdin's projections of the states", "program": "our DFT code", "known_error": "In our tests on 61 crystals, our DFT code and VASP agreed within 0.05 eV on a centre and 1 point on a share nine times in ten, but another choice of orbitals often changes a share by 10 to 60% of itself, and typically moves a centre by 0.1 eV, or by 0.3 for an early metal's d and 0.7 for a metal's p."}, "notes": ["Our DFT code projects the states on free atoms' orbitals, made orthogonal by Löwdin's method, and our own script averages over energy, so counts and shares are approximate.", "A shell's centre is the mean energy of the middle 80% of its filled states, over all its element's atoms, and its marks are the means around their 10% and 90% points. Its count includes its share of the bonds, so a formally empty shell has one too.", "In our tests against measurement (in arXiv:1505.05245 and arXiv:2007.11150), r²SCAN put the d states of Zn and Cd 1.6 to 3.2 eV too high.", "Energies are from the Fermi level, and states are counted down to −17 eV. A shell may have gaps between its marks, so its centre is a mean and needn't be a level. Weight in a distant band can pull a mark far out, and the centre too.", "Densities of states are of both spins, and are converged to about 5%, except beside narrow peaks and in dips. Those at the Fermi level are averaged over about 0.1 eV, so beside a steep edge they take in its tail.", "The d shell of Y is wide enough to take in part of the neighbours' states, so its weight in the filled states and at the Fermi level can be too high."], "caution": "Some of these results are doubtful; see the notes after them.", "values": {"filled_shells": {"Y 4d": {"electrons_per_atom": 3.1, "centre_eV": -2.21, "lower_mark_eV": -6.4, "upper_mark_eV": -0.3}, "Zn 3d": {"electrons_per_atom": 10.0, "centre_eV": -7.82, "lower_mark_eV": -8.4, "upper_mark_eV": -7.3}}, "states_at_the_fermi_level_per_eV_per_atom": 0.3, "mean_states_per_eV_per_atom_in_ranges_from_the_fermi_level": {"−1.5 to 0 eV": 0.31, "−0.3 to 0 eV": 0.3, "0 to 0.3 eV": 0.29, "0 to 1.5 eV": 0.38}, "shares_at_the_fermi_level_percent": {"Y 4d": 26, "Zn 3d": 2, "the rest": 73}, "states_at_the_fermi_level_per_eV_per_atom_of_its_element": {"Y 4d": 0.94, "Zn 3d": 0.008}}, "structure": {"cell": {"a": 5.217, "c": 25.751}, "sites": [["Y", "3a", 0, 0, 0], ["Mg", "3a", 0, 0, 0.1259], ["Mg", "3a", 0, 0, 0.498], ["Mg", "3a", 0, 0, 0.6199], ["Zn", "3a", 0, 0, 0.3113], ["Zn", "3a", 0, 0, 0.8124], ["Zn", "9b", 0.1654, 0.8346, 0.3973], ["Zn", "9b", 0.1669, 0.8331, 0.8934]], "relaxed_in": "r²SCAN", "starting_structure": "a calculated one from the Alexandria database"}, "ground_state": {"method": "r²SCAN", "program": "our DFT code", "energy_above_hull_meV_per_atom": 31, "magnetic_order": "none"}, "notes_on_the_results": {"notes": ["Within 1.5 eV of the Fermi level the density of states, per eV and atom and averaged over about 0.1 eV, is highest (0.49) at +1.35 eV. Within 1.5 eV of the Fermi level it is lowest (0.20) at −1.30 eV.", "The rest of the states lies in shells that aren't named, such as most elements' outer s, or in no orbital, as between the atoms. At the Fermi level it is so large that the named shells are a poor description. Most metals' empty p shells aren't projected on, so their neighbours' counts and shares take in part of that weight."]}, "run_times": {"this_property": ["Our DFT code, r²SCAN single point with density of states (12 atoms, 8×8×8 k-mesh, 15×15×15 k-mesh for the density of states): 48 s on 16 vCPUs (AMD EPYC)."]}}